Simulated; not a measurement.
{"formula": "Ag2MgGeO4", "space_group": "I-4", "property": "lattice thermal conductivity", "of": {"temperature_K": 600}, "method": {"name": "the phonons' Boltzmann equation with three-phonon, four-phonon and isotope scattering, and wave-like tunnelling between branches, on forces from r²SCAN", "program": "The DFT code, phono3py 4.13 and FourPhonon 1.3, with our own scripts for the force constants", "known_error": "In our tests near 300 K, some in PBEsol, crystals that were too anharmonic for this method or had imaginary modes came out at 0.3 to 4 times the measured value."}, "notes": ["The crystal is taken as perfectly ordered, and any mixing of its elements on one kind of site, as in a solid solution, would usually lower the conductivity, and greatly if their masses differ widely.", "An element's sites are numbered in the order in which the structure lists them.", "Wavevectors q are in the reciprocal axes of the conventional cell.", "The remaining notes are on the crystal's structure and ground state.", "r²SCAN puts Cu's and Ag's filled d levels too high, so such a compound's gap is typically 0.8 to 1.5 eV too narrow, and can close."], "caution": "Some of these results are doubtful; see the notes after them.", "structure": {"cell": {"a": 5.054, "c": 8.599}, "sites": [["Ag", "2a", 0, 0, 0], ["Ag", "2c", 0, 0.5, 0.25], ["Mg", "2b", 0, 0, 0.5], ["Ge", "2d", 0, 0.5, 0.75], ["O", "8g", 0.1624, 0.2665, 0.6324]], "relaxed_in": "r²SCAN", "starting_structure": "a calculated one from the Alexandria database"}, "values": {"conductivity_W_per_m_K": null}, "ground_state": {"method": "r²SCAN", "program": "dft", "energy_above_hull_meV_per_atom": 42, "magnetic_order": "none"}, "notes_on_the_results": {"notes": ["The conductivity isn't settled, since at 600 K the calculated widths of its phonons are on average 25.8% of their frequencies, counting none as over 100%, and we trust this perturbation theory only up to 8%. Without four-phonon scattering, whose calculated rates are unsure once they are so high, the mean width would be 12.0%. The fitted force constants give no imaginary phonon.", "The solution itself came to 0.73 W/(m K), as a mean over directions. That and the figures below may be far off, and count as no values. In our tests, crystals that were too anharmonic mostly came out at 0.4 to 0.9 times their measured conductivities, but CuI at 4 times. The force constants were fitted to the forces in 178 randomly displaced supercells, with Born charges found by perturbation theory with r²SCAN.", "By direction, the solution came to 0.76 W/(m K) in the plane of a and b, and 0.67 along c.", "The heat capacity is 2.81 MJ/(m³ K). In displacements as large as classical thermal motion's, the cubic forces are 28% of the harmonic ones. The strongest bonds set that figure, which says little of a loosely held atom. Over all the modes, most of which carry little heat, the phonons' widths are on average 25.8% of their frequencies, and would be 12.0% without four-phonon scattering. Four-phonon collisions make 46% of the scattering of those that carry the heat.", "Half of the heat is carried by phonons below 108 cm⁻¹, and nine tenths below 436, in a spectrum that reaches 785 and whose widest gap runs from 533 to 730. Half is carried by free paths of over 0.27 nm, in modes that hold 9.3% of the heat capacity. Half is carried by phonons that are faster than 1.5 km/s, and half by those that live longer than 0.18 ps. These medians follow whichever modes still carry the heat, so more scattering can raise them.", "By frequency, in steps of 100 cm⁻¹ from zero, the shares of the heat are 49, 20, 13, 7, 7 and 4%, with 2% above 600. By branch, counted from the lowest at each wavevector, the first 6 carry 11, 13, 6, 5, 6 and 7%, and the other 18 together 53%.", "These are the 8 modes with the largest shares of the heat on this mesh of 1,210 wavevectors, each with its number of equivalent wavevectors, its frequency, speed and lifetime, and their joint share: branch 1 at q = (1/11, 0, 0), ×4, 3 cm⁻¹, 2.8 km/s, 3.7 ps, 3.7%; branch 2 at q = (1/11, 0, 0), ×4, 12 cm⁻¹, 1.8 km/s, 5.1 ps, 2.1%; branch 2 at q = (1/11, 1/11, 1/5), ×8, 19 cm⁻¹, 1.7 km/s, 1.7 ps, 1.2%; branch 2 at q = (2/11, 1/11, 1/5), ×8, 26 cm⁻¹, 2.4 km/s, 0.98 ps, 1.1%; branch 2 at q = (1/11, 2/11, 1/5), ×8, 23 cm⁻¹, 1.8 km/s, 1.4 ps, 0.8%; branch 2 at q = (2/11, 0, 0), ×4, 23 cm⁻¹, 2.0 km/s, 2.0 ps, 0.8%; branch 2 at q = (0, 0, 1/5), ×2, 2 cm⁻¹, 2.5 km/s, 1.3 ps, 0.8%; branch 1 at q = (0, 0, 1/5), ×2, 2 cm⁻¹, 2.5 km/s, 1.3 ps, 0.8%. The modes nearest Γ also stand for the longer waves that the mesh misses, so their shares, and those of the lowest frequencies, depend on the mesh. The four-phonon rates are sampled at random, so the lifetime and share of a mode that is scattered mostly that way can be far off.", "It would be 44% higher without four-phonon scattering, the same with one isotope of each element, and the same by relaxation times, which treat every collision as resisting the flow. Tunnelling between modes gives 79% of it, or 0.58 W/(m K), which is left out of the shares of the heat above. In grains of 100 nm, whose walls scatter every phonon, it is 0.73 W/(m K), or 100% as much. Of the heat in those grains, tunnelling aside, half is carried below 111 cm⁻¹ and nine tenths below 442, and the lowest three branches carry 29%. With the bulk crystal's tunnelling, the conductivity within such a grain is 0.76 W/(m K) along a, 0.76 along b and 0.67 along c. Tunnelling isn't calculated again for the mean values without four-phonon scattering, with one isotope of each element and in grains, but is held at 0.58 W/(m K).", "By the fitted force constants, the lowest optical mode at Γ is 44 cm⁻¹, moving the atoms mostly along c, with 89% of its kinetic energy on Ag (69% on Ag2 and 20% on Ag1); and the lowest mode of the waves that double the cell, at q = (1/2, 0, 1/2), is 18 cm⁻¹, moving the atoms mostly along c, with 78% of its kinetic energy on Ag (45% on Ag2 and 33% on Ag1). Under 40 cm⁻¹ the fit can be off by tens of cm⁻¹, and can hide a weak instability.", "At 600 K its phonons are strongly damped. Heat then also shifts their frequencies, which is left out, and can change the value by a third or more.", "A separate calculation of its harmonic spectrum, by frozen waves, found no imaginary mode at its own wavevectors."]}, "run_times": {"this_property": ["Drawing of randomly displaced supercells: 1 s on 4 vCPUs (Intel Xeon).", "r²SCAN single point, 182 runs: from 6 s (24 atoms, 18 k-points) to 90 s (40 atoms, 24 k-points) on 4 vCPUs, summing to 67 min.", "r²SCAN DFPT permittivity and Born charges with their ground state (8 atoms, 6×6×6 k-mesh, further k-points of its own for the field's response): 2.4 min on 4 vCPUs (Intel Xeon 6975P-C).", "phono3py and FourPhonon, phonon Boltzmann transport with three-phonon scattering and randomly sampled four-phonon processes, after a fit of force constants to given forces (8 atoms, 1,210 three-phonon q-points): 2.4 min on 16 vCPUs (Intel Xeon).", "Together these used 5.3 vCPU-hours."]}}